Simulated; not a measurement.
{"formula": "PtInTe4", "space_group": "C2/m", "property": "Bader charges", "method": {"name": "r²SCAN+rVV10, with Bader's analysis of the density", "program": "our DFT code", "known_error": "In our tests on over 100 crystals, our DFT code's and VASP's mean charges of an element differed by 0.01 e in the median, and by about 0.3 e at most, in perchlorates, where our DFT code's match a calculation with all the electrons."}, "notes": ["Sites are numbered by element in the order of the structure's list, and are given only where an element's atoms differ by 0.05 e or more.", "A Bader charge is not an oxidation state: in a salt it's usually smaller, and in an alloy it also counts how the atoms share the space.", "Our own script averages the atoms' charges, and gives any maximum of the density on a bond between two like atoms of a non-metal or metalloid to those atoms.", "Electrons between the atoms, as in an electride, count as an atom's unless the density has a maximum there.", "The values leave out spin–orbit coupling."], "structure": {"cell": {"a": 13.05, "b": 4.112, "c": 7.289, "beta": 121.75}, "sites": [["Pt", "2a", 0, 0, 0], ["In", "2d", 0, 0.5, 0.5], ["Te", "4i", 0.1397, 0, 0.8242], ["Te", "4i", 0.37, 0, 0.7336]], "relaxed_in": "r²SCAN+rVV10", "starting_structure": "a calculated one from the Alexandria database"}, "values": {"mean_charges_e": {"Pt": -0.39, "In": 0.76, "Te": -0.09}, "charges_of_unlike_sites_e": {"Te1": -0.16, "Te2": -0.02}, "mean_basin_volumes_Å3": {"Pt": 21.3, "In": 20.1, "Te": 31.2}}, "ground_state": {"method": "r²SCAN+rVV10", "program": "our DFT code", "energy_above_hull_meV_per_atom": 70, "magnetic_order": "none"}, "run_times": {"this_property": ["Our DFT code, r²SCAN+rVV10 single point with Bader charges (6 atoms, 540 k-points): 10 s on 16 vCPUs (AMD EPYC)."]}}